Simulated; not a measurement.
{"formula": "Ca3Ge2As4", "space_group": "P2_1/c", "property": "point defect", "of": {"defect": "O on As's site", "site": ["As", "4e", 0.0027, 0.5595, 0.7453]}, "method": {"name": "r²SCAN supercell at one k-point, searched from several starting structures in PBEsol, corrected for its size, and set against HSE06's band edges", "program": "VASP 6.6.1, with our DFT code for the band edges and the permittivity, and pydefect 0.10.1 for the correction"}, "notes": ["O₂ is taken as no richer than at 1000 K and 1 bar, and all else is at 0 K.", "Only the nearest neighbours are listed, so longer bonds may be left out."], "structure": {"cell": {"a": 7.311, "b": 17.932, "c": 7.271, "beta": 111.66}, "sites": [["Ca", "4e", 0.2176, 0.1833, 0.0127], ["Ca", "4e", 0.2556, 0.0583, 0.5115], ["Ca", "4e", 0.2627, 0.5616, 0.5022], ["Ge", "4e", 0.2096, 0.6271, 0.0311], ["Ge", "4e", 0.3185, 0.7409, 0.9205], ["As", "4e", 0.0027, 0.5595, 0.7453], ["As", "4e", 0.03, 0.6862, 0.2238], ["As", "4e", 0.4857, 0.1954, 0.7684], ["As", "4e", 0.4946, 0.0659, 0.2526]], "relaxed_in": "r²SCAN", "starting_structure": "a measured one from the Crystallography Open Database"}, "values": {"host_band_gap_eV": 1.22, "stable_charges": [1, -1], "transition_levels": [{"charges": "+1/-1", "above_valence_band_eV": 0.55, "below_conduction_band_eV": 0.67}], "formation_energy_with_fermi_level_at_valence_band_top_eV": {"+1": 1.27, "-1": 2.36}, "formation_energy_with_fermi_level_in_mid_gap_eV": 1.75, "growth_for_these_energies": {"favours_the_defect": "most", "chemical_potentials_from_elements_at_0_K_eV": {"O": -3.8, "As": -0.12}, "in_equilibrium_with": ["elemental Ge", "solid GeAs from the Materials Project", "solid CaO from the Materials Project"]}}, "ground_state": {"method": "r²SCAN", "program": "our DFT code", "energy_above_hull_meV_per_atom": 0, "magnetic_order": "none"}, "notes_on_the_results": {"notes": ["Charges from +1 to −1 were calculated, in a supercell of 108 atoms whose images lie 12.1 Å apart. There, at one mean-value k-point, away from Γ, VASP relaxed twelve defect structures with PBEsol, and then, with r²SCAN, the best at each charge that the defect held. A relaxation stops, often at its first step in the second functional, once it is predicted to gain under 4 meV more in the first or 8 meV in the second, and that gain is counted. One that runs out of steps may have up to 50 meV left. The size correction (after Kumagai and Oba) uses a static permittivity of 16.3 to 17.7 by axis. Of three sites it is on the one that is lowest at a charge of +1, by 0.53 and 0.71 eV in PBEsol. Its other charges were started only there, and on another site its levels may differ. Of the four sites that As has, only three were calculated.", "Aligned by the mean electrostatic potential, HSE06's valence-band top lies 0.16 eV below r²SCAN's, and its conduction-band bottom 0.14 eV above r²SCAN's, whose gap is 0.92 eV with the supercell's settings. Unless it is said below, a deep level stays put while those edges move, so its depth changes by that edge's shift.", "The level (+1/−1) takes more than one electron at once (negative U), and there the charge 0 lies 0.38 eV higher with its hole self-trapped (and its self-interaction taken out).", "At a charge of +1, it has 1 Ge at 1.84 Å, where As had 1 Ge at 2.40 Å, and lies 0.9 Å off the site. At a charge of −1, it has 4 Ca at 2.27 to 2.33 Å, where As had 1 Ge at 2.40 Å (of which 1 Ge is now 3.25 Å away), and lies 1.0 Å off the site, and 2 Ca atoms have moved 0.8 to 0.9 Å towards the defect's site.", "The following capture's numbers are only for information, and aren't settled, since one of its two states is never stable. At a charge of 0 the defect can capture an electron from the conduction-band bottom, which frees 1.05 eV. The atoms then move, by 3.8 amu^½ Å in mass-weighted distance, and give 0.42 eV to phonons, so the emission peaks at 0.64 eV. Of that relaxation, 0.05 eV is the correction for the cell's size, mostly for the ions' polarisation beyond it. The motion and its forces are only those within the cell. By the forces that set off that motion, the phonons' mean energy is 25 meV, and so the Huang–Rhys factor is 17. That makes the band 0.24 eV wide at half its height in the cold, and 0.36 eV at 300 K. The two states' parabolas cross 0.24 eV up, which is the classical barrier to capture without light. Any error in HSE06's gap passes into these energies. This capture is at the level (0/−1), 0.17 eV above the valence-band top and 1.05 eV below the conduction-band bottom. That isn't among the levels above, since the state at a charge of 0 misses being stable by 0.38 eV where it comes nearest. In that state the hole traps itself. 30% of its orbital is on one Ge, with 21% in all on two As and 8% on one O nearby. The Ge's 2 bonds to As, of 2.44 to 2.51 Å, shorten by between 0.01 and 0.12 Å, and its bond to Ge, of 2.45 Å, shortens by 0.02 Å. The Ge moves 0.25 Å relative to those neighbours.", "With the Fermi level at the valence-band top, the formation energy is 2.20 eV at a charge of 0. By these runs that charge is never stable.", "The remaining notes are on the crystal's structure and ground state.", "At its size, the gap in r²SCAN is typically 20 to 40% too narrow, by our tests, and can be under half the real one."], "on_the_method": {"known_error": "Twenty donors' levels were 0.15 eV from measured ones on average, but the seven deeper than 0.1 eV were 0.4 off and the worst 1.4; formation energies were 0.5 eV off for Schottky and Frenkel pairs, nearly all in halides, and a like calculation of neutral oxygen vacancies was 0.8 eV off."}}, "run_times": {"this_property": ["Our DFT code, r²SCAN single point (36 atoms, 12 k-points): 30 s on 4 vCPUs (AMD EPYC).", "Our DFT code, HSE06 single point with band energies (36 atoms, 10 k-points, bands at 2 k-points): 5.3 min on 32 vCPUs (Intel Xeon).", "Our DFT code, r²SCAN single point with band energies (36 atoms, 24 k-points, bands at 4 k-points): 18 s on 16 vCPUs (AMD EPYC).", "Our DFT code, r²SCAN DFPT Γ-point phonons, permittivity and Born charges with their ground state (36 atoms, 24 k-points, 50-point k-mesh for the density and further k-points of its own for the field's response): 17 min on 16 vCPUs (Intel Xeon).", "pydefect, finite-size charge corrections, 16 runs: 2 to 5 s each on 4 vCPUs, summing to 46 s.", "Its runs, timed or not, include those on the perfect crystal, and any on an element, but not those behind its hull of competing phases."]}}